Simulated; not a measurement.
{"formula": "La2Zn6Ge3", "space_group": "P-62m", "property": "vacancy", "of": {"defect": "Ge vacancy", "ends_as": "Zn on Ge's site, 4.9 Å from a vacancy of Zn", "charge": 0}, "method": {"name": "r²SCAN supercell, relaxed in a fixed cell", "program": "dft", "known_error": "In 25 pure metals the vacancy's energy was 0.3 eV from the measured one on average and up to 1.1 eV off; no alloy or metallic compound was checked, and of magnetic compounds only two oxides, whose O vacancies were 0.3 and 0.9 eV too high."}, "notes": ["It is in a supercell of 66 atoms that repeats every 11.3 Å.", "Its cell was run without spin, so no moment was looked for. The defect shifts the Fermi level of so small a cell, so the energy can lie 0.5 eV above a lone defect's.", "In the compound the chemical potential of Ge is at most its element's, and wherever it is lower, the vacancy costs less by as much."], "structure": {"cell": {"a": 7.673, "c": 4.136}, "sites": [["La", "2c", "1/3", "2/3", 0], ["Zn", "3f", 0.1873, 0, 0], ["Zn", "3g", 0.7111, 0, 0.5], ["Ge", "3g", 0.377, 0, 0.5]], "relaxed_in": "r²SCAN", "starting_structure": "a measured one from the Crystallography Open Database"}, "values": {"formation_energy_with_its_atom_put_in_its_element_eV": 1.4, "the_same_with_no_atom_moved_eV": 2.46, "element_as": "Ge (space group Fd-3m)", "change_of_net_moment_muB": null}, "ground_state": {"method": "r²SCAN", "program": "dft", "energy_above_hull_meV_per_atom": 0, "magnetic_order": "none"}, "notes_on_the_results": {"notes": ["Relaxing moves the nearest atoms: 5 Zn by 0.07 Å inwards on average. One Zn atom moves into the empty site and leaves its own, so the defect is an antisite, 4.9 Å from a vacancy of Zn. The distances that shorten by 0.4 Å or more, to under 3.6 Å, are 1 La–Zn from 7.94 to 3.18 Å, 1 La–Zn from 5.37 to 3.18 Å, 1 La–Zn from 6.78 to 3.19 Å, 1 Zn–Zn from 6.50 to 2.45 Å, 1 Zn–Zn from 6.30 to 2.48 Å, 1 Zn–Zn from 5.64 to 2.54 Å and 1 more, which may include new bonds.", "A learned potential (PET-OMat) gave DFT its first guess, and found no other low minimum by pushing the atoms around this vacancy. The potential also relaxed nearby atoms of other elements into the empty site. Only its lowest result was a further starting structure for DFT, with one Zn moved in from 4.9 Å away, though the nearest Zn lies at 2.5 Å. That led to the lowest form. A form with the site still empty could persist behind a barrier, which wasn't calculated. Such a search can miss a still lower form. Also relaxed: the same site from its first guess, 0.77 eV higher (its largest move is Zn's 0.22 Å)."]}, "run_times": {"this_property": ["The learned potential PET-OMat, relaxations of a supercell with a vacancy (65 atoms, 1 defect position): 49 s on 16 vCPUs (AMD EPYC).", "r²SCAN relaxation in a fixed cell (65 atoms, 3×3×3 k-mesh, 6 steps): 1.8 min on 16 vCPUs (AMD EPYC).", "r²SCAN single point, 2 runs (11 atoms): 16 s (162 k-points) and 47 s (750 k-points) on 4 vCPUs (AMD EPYC).", "r²SCAN single point, 2 runs (65 atoms): 52 s (3×3×3 k-mesh) and 3.4 min (5×5×5 k-mesh) on 16 vCPUs (AMD EPYC).", "r²SCAN relaxation in a fixed cell, 2 runs (3×3×3 k-mesh): 5.3 min (66 atoms, 4 steps) and 5.6 min (65 atoms, 5 steps) on 16 vCPUs (Intel Xeon).", "r²SCAN single point (65 atoms, 5×5×5 k-mesh): 20 min on 16 vCPUs (Intel Xeon).", "Together these used 10 vCPU-hours.", "Its runs, timed or not, include those on the perfect crystal, but not any shared ones behind its element's energy.", "Besides those, the learned potential PET-OMat, relaxations with an atom of another element moved into the empty site: 5 min on 16 vCPUs (AMD EPYC), for 64 vacancies at once."]}}